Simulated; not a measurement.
{"formula": "K2CuMnCl6", "space_group": "I4/mmm", "property": "magnetic ground state among collinear orders", "method": {"name": "r²SCAN+U (U = 1.7 eV on Mn)", "program": "dft", "known_error": "On oxides and halides with a U in our tests, it told rightly whether a magnet has a net moment or is an antiferromagnet in 158 of 184, missed measured ordered moments by 0.3 μB on average, and gave an order to 10 of 11 that really have none. Its competing phases and elements may have used any of our builds. Put on one zero, their energies agreed within 0.13 meV per atom in nine of ten, but about one magnetic run in fifty ended in another state."}, "notes": ["The moments are spins alone, and a site's is that within a sphere whose radius is about 0.4 of its atom's shortest bond.", "A label such as Cl2 counts that element's sites, in the structure's order.", "r²SCAN binds monovalent Cu in halides too weakly against divalent Cu and the metal, by 0.3 to 0.5 eV for each Cu atom in our tests against measurement. So it makes the real CuCl, CuBr and CuI unstable, and halides with less Cu too stable."], "caution": "Some of these results are doubtful; see the notes after them.", "values": {"magnetic_order": "ferrimagnetic", "kind_of_order_is_decided_in_this_method": true, "net_moment_μB_per_formula_unit": 4.0, "magnetisation_T": 0.19, "site_moments_μB": {"Cu": -0.48, "Mn": 4.29, "Cl2": -0.04}, "list_of_orders_from_another_structure_or_filling": [{"order": "parallel spins on Mn with Cu opposed", "energy_meV_per_magnetic_atom": 0}, {"order": "spins opposed in 1/3 of the Mn–Mn pairs at 6.93 Å", "energy_meV_per_magnetic_atom": 52}, {"order": "spins opposed in 2/3 of the Mn–Mn pairs at 6.93 Å (0.3 μB on Cu)", "energy_meV_per_magnetic_atom": 123}, {"order": "spins opposed in half of the Mn–Mn pairs at 6.93 Å (0.4 μB on Cu)", "energy_meV_per_magnetic_atom": 183}]}, "structure": {"cell": {"a": 6.848, "c": 10.297}, "sites": [["K", "4d", 0, 0.5, 0.25], ["Cu", "2a", 0, 0, 0], ["Mn", "2b", 0, 0, 0.5], ["Cl", "4e", 0, 0, 0.2664], ["Cl", "8h", 0.2392, 0.2392, 0]], "relaxed_in": "r²SCAN+U (U = 1.7 eV on Mn)", "starting_structure": "a calculated one from the Alexandria database"}, "ground_state": {"method": "r²SCAN+U", "program": "dft", "energy_above_hull_meV_per_atom": 20}, "notes_on_the_results": {"notes": ["By their coarse meshes of k-points, the list's energies can be several meV off.", "The runs in the list of orders had another structure, spin state or filling of the orbitals than the ground state, so their energies don't measure the coupling of its spins.", "The crystal's relaxation began in space group Fm-3m with 10 atoms in the primitive cell, and didn't keep that symmetry.", "The pairs that Cl bridges at over 140° are Cu–Cl–Mn at 4.84 Å (180°) and 5.15 Å (180°), all opposed.", "This is the lowest state found from 11 collinear starts. The list's distances and energies, per Mn, are from rougher runs with fewer k-points, on the structure to which parallel spins first relaxed. With the two compared states relaxed and with the full k-points, the best other state of short period whose large spins aren't parallel (spins opposed in 2/3 of the pairs at 6.93 Å) lies 10.7 meV per Mn higher. An order that turns over less often, as with two layers up and two down, or unevenly, as with one spin in four, lies closer to parallel spins, at +5.2 meV per Mn with the full k-points, but isn't counted as the best other state. The gap depends on the magnetic order: on the k-points of the final runs in r²SCAN+U, an order with opposed spins at +10.7 meV per Mn has a gap of about 0.6 eV, where the given order has none.", "Parallel spins gain 49 meV per Mn on leaving the crystal's symmetry, under which the electrons share a degenerate level's orbitals equally. That comes from filling some of those orbitals rather than others, together with the distortion, and mostly from the filling if the atoms hardly move.", "The electrons with a U may settle in several states, and this is the lowest that a search found in this cell.", "The crystal has moments on Cu, which has no U, and in our tests on such compounds so narrow a gap in r²SCAN+U was typically a seventh of HSE06's."]}}